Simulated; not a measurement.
{"material": "amorphous SiO₂/largely crystalline HfO₂ with an oxide layer of 50% B and 50% Sr", "family": "dipole layers between amorphous silica and largely crystalline hafnia", "design": {"dopant": "B", "codopant": "Sr", "share": 50}, "added_cations_1e14_per_cm2": {"B": 3.63, "Sr": 3.63}, "method": "Learned potentials made this structure. NEP89 quenched the two films, and PET-MAD relaxed them, and then, with every mass set to 25 u, melted the middle of the stack at 5000 K, held it at 3200 K for 4.5 ps, cooled it to 1400 K in 9 ps and then to 100 K, and relaxed it. r²SCAN at 500 eV (PAW, Γ point, dipole correction) then relaxed it for up to 12 steps, towards 0.12 eV/Å. Atoms tagged 0 stayed where the potentials put them, and those tagged 2 moved as one body. The undoped stacks' and crystalline oxides' values were calculated beforehand in the DFT code, with the same PAW files. A threshold shift is the vacuum step of a blank, which is the same stack with a layer of HfO₂, less this stack's.", "check_against_measurements": "This method missed its check: for six elements, differences between mean shifts were 0.32 V off, where 0.25 was allowed and predicting no change gives 0.44. That supports a large change's direction, and not its size. The other quantities are unchecked. No measured shift was compared for B. Measured with Sr alone, in other stacks: the most negative of five caps of unknown dose (Kirsch et al., Applied Physics Letters, 2008), whose shifts were 0.25 to 0.6 V in size (Sivasubramani et al., VLSI Symposium 2007).", "limits": "There is no silicon channel, gate metal or fixed charge, and the layer was put at the interface by hand. The potentials have no explicit long-range electrostatics. PET-MAD's energies favour large dipoles more than r²SCAN's do, so it probably exaggerates differences between layers. The slab's free faces can set its gap. The melt's height is fixed by an assumed volume for each oxide, which the added thickness mostly repeats.", "note": "This is one small glass. Its step scatters from glass to glass by 0.6 to 1.2 V, depending on the layer, so only the mean of many is a prediction. A state's shares are as the DFT code divides it among the atoms, and another division would give other shares.", "zero_of_the_shifts": "The blank only adds HfO₂ to HfO₂, which should shift nothing, yet its vacuum step lies 0.26 ± 0.05 V from that of the stack with no layer, for an unknown cause. So the zero of these shifts is unsure by about that much, and those from the blank were mostly more negative than the measured ones.", "threshold_shift_of_all_cells_V": {"mean": -0.779, "standard_error": 0.09, "cells": 127, "mean_from_the_stack_with_no_layer": -0.516}, "r2SCAN": {"vacuum_step_hafnia_less_silica_eV": -1.48, "slab_gap_eV": 4.166, "highest_filled_state_shares": {"O": 0.95, "Si": 0.04, "Hf": 0.0, "Sr": 0.01, "B": 0.0}, "lowest_empty_state_shares": {"O": 0.41, "Si": 0.0, "Hf": 0.59, "Sr": 0.0, "B": 0.0}, "threshold_shift_V": -0.375, "largest_force_left_eV_per_angstrom": 2.087, "dopants": {"B": {"effective_coordination_number": 2.96, "oxygen_bond_angstrom": 1.376, "share_of_its_oxygens_on_Si": 0.27, "share_of_its_oxygens_on_Hf": 0.55}, "Sr": {"effective_coordination_number": 5.67, "oxygen_bond_angstrom": 2.575, "share_of_its_oxygens_on_Si": 0.64, "share_of_its_oxygens_on_Hf": 0.32}}, "Si_O_Si_bridges": 46, "oxygens_on_one_Si": 6, "O_O_bonds": 0}, "structure_from_the_learned_potentials": {"cell_angstrom": [10.5, 10.5, 29.0], "elements": "O O O O O O O O O O Si O O Si O Si O Si Si Si O O Si O Si Si O O O O O O O O O Si Si Si Si O O O O Si Si Si Si O O O O O O Si O Si Si Si O Si Si O O O Si O O O O O O O Hf O O Hf O O O Hf Hf O Hf O Hf Hf Hf Hf O Hf O O Hf O O O Hf Hf Hf O O O O O O O O O O O O Hf Hf O Hf Hf O O O Hf O O Hf O O O O O Hf O O O O O O Hf O O Hf O O O O Hf Sr O B Sr Sr O B O O Sr O O O O O B B O", "tags": "000000101001100110010111001110000001011111110011010100101011101010111111111211222211112211212122112222211112221211221211111121212122122122112222111111111111111111", "positions_angstrom": [[5.554, 1.892, 6.3], [6.562, 4.452, 5.792], [10.26, 9.547, 7.738], [0.335, 1.472, 8.856], [4.855, 10.169, 7.665], [3.696, 0.195, 5.324], [3.481, 5.268, 10.057], [0.95, 10.071, 5.411], [1.787, 10.472, 15.452], [6.982, 8.707, 7.766], [5.445, 3.518, 6.594], [1.834, 8.669, 12.168], [4.697, 0.918, 11.618], [2.313, 3.588, 6.228], [0.058, 5.784, 8.003], [4.535, 6.492, 9.828], [9.193, 3.842, 12.504], [0.138, 5.9, 6.389], [1.889, 1.726, 8.46], [5.026, 9.167, 14.442], [4.656, 7.613, 8.57], [1.461, 7.17, 10.015], [2.422, 7.371, 11.335], [7.772, 3.977, 10.143], [2.177, 0.62, 5.784], [10.296, 10.442, 9.066], [2.412, 6.005, 12.24], [5.322, 9.176, 12.82], [7.675, 5.874, 12.025], [8.821, 9.131, 5.707], [3.919, 3.954, 6.136], [5.776, 3.847, 8.184], [0.394, 7.495, 6.039], [2.238, 0.575, 7.392], [6.264, 9.827, 5.524], [5.739, 10.121, 11.569], [7.304, 8.705, 6.152], [3.276, 1.643, 11.215], [0.446, 5.965, 9.557], [10.119, 6.332, 12.723], [8.892, 10.323, 9.864], [6.007, 5.825, 9.847], [3.98, 7.593, 10.951], [10.458, 4.731, 13.112], [7.601, 5.665, 6.234], [6.919, 4.729, 8.988], [8.698, 9.943, 11.44], [7.83, 3.282, 16.205], [7.612, 5.646, 7.857], [1.247, 3.923, 12.528], [9.173, 5.46, 5.788], [10.1, 10.483, 12.168], [2.057, 3.175, 7.775], [10.387, 9.056, 6.195], [0.947, 9.836, 10.054], [5.102, 0.3, 6.18], [2.36, 4.58, 11.278], [5.566, 8.991, 8.53], [1.074, 4.62, 10.195], [1.118, 10.029, 11.64], [7.708, 4.216, 11.818], [7.103, 7.134, 5.697], [4.514, 7.837, 15.136], [1.957, 2.213, 5.362], [8.951, 6.77, 11.634], [1.336, 4.87, 5.878], [5.791, 9.508, 10.074], [8.64, 8.351, 11.741], [2.055, 0.829, 12.029], [9.497, 6.382, 10.179], [2.938, 1.507, 9.658], [6.55, 3.462, 12.538], [4.736, 3.01, 18.24], [8.044, 8.436, 16.316], [8.395, 6.966, 20.013], [1.354, 7.274, 22.144], [4.078, 10.494, 14.653], [4.839, 4.473, 19.661], [8.354, 5.908, 23.62], [10.104, 4.609, 23.248], [4.856, 2.025, 22.147], [4.856, 5.906, 23.616], [10.112, 5.595, 19.516], [10.149, 1.721, 17.994], [1.357, 3.026, 18.419], [8.436, 8.217, 18.335], [6.602, 9.858, 23.246], [6.607, 4.612, 23.247], [1.376, 4.46, 19.852], [6.591, 0.475, 19.536], [6.602, 8.385, 21.854], [10.206, 4.2, 17.969], [1.353, 2.023, 22.148], [1.371, 7.006, 19.896], [1.353, 8.714, 23.669], [8.352, 0.656, 23.623], [4.82, 8.249, 18.352], [10.098, 0.354, 19.515], [10.102, 9.86, 23.247], [3.105, 3.135, 21.862], [10.104, 3.135, 21.86], [8.351, 8.715, 23.666], [4.857, 3.465, 23.673], [3.204, 6.917, 17.944], [1.373, 9.765, 19.774], [4.788, 7.007, 20.006], [5.348, 3.437, 16.176], [4.85, 0.656, 23.618], [10.104, 8.385, 21.857], [3.104, 8.386, 21.856], [6.413, 9.572, 17.57], [8.353, 7.273, 22.141], [3.092, 5.611, 19.511], [1.444, 8.125, 16.13], [4.853, 7.274, 22.142], [3.105, 4.609, 23.249], [1.342, 1.763, 20.006], [1.355, 5.904, 23.617], [6.427, 9.7, 15.137], [6.614, 5.63, 19.549], [10.036, 6.921, 17.96], [3.084, 1.754, 18.059], [1.38, 8.328, 18.253], [0.025, 9.208, 14.558], [8.355, 3.466, 23.673], [6.581, 7.094, 18.183], [10.101, 5.856, 21.661], [2.838, 1.973, 14.821], [8.354, 2.023, 22.148], [4.813, 1.756, 19.992], [1.353, 3.463, 23.676], [3.096, 0.607, 21.662], [8.244, 9.752, 19.642], [3.104, 5.858, 21.662], [10.1, 0.607, 21.663], [3.126, 0.346, 19.537], [4.854, 8.714, 23.67], [6.601, 0.608, 21.662], [8.482, 3.013, 18.214], [3.142, 9.432, 18.023], [1.351, 0.655, 23.621], [6.606, 5.858, 21.659], [6.607, 3.136, 21.859], [3.102, 9.861, 23.247], [2.934, 6.137, 15.583], [0.141, 4.736, 14.703], [2.913, 0.65, 15.023], [5.263, 2.286, 14.011], [0.539, 1.911, 14.049], [6.56, 1.868, 18.128], [1.075, 9.246, 15.337], [3.335, 3.208, 11.578], [6.622, 4.402, 17.834], [9.735, 7.046, 15.234], [4.954, 9.716, 19.735], [8.347, 4.468, 19.673], [10.14, 9.421, 18.032], [2.979, 4.258, 17.855], [7.291, 0.106, 11.912], [6.624, 3.74, 16.582], [6.968, 9.255, 16.306], [8.392, 1.753, 19.964]]}, "structure_after_r2SCAN": {"cell_angstrom": [10.5, 10.5, 29.0], "elements": "O O O O O O O O O O Si O O Si O Si O Si Si Si O O Si O Si Si O O O O O O O O O Si Si Si Si O O O O Si Si Si Si O O O O O O Si O Si Si Si O Si Si O O O Si O O O O O O O Hf O O Hf O O O Hf Hf O Hf O Hf Hf Hf Hf O Hf O O Hf O O O Hf Hf Hf O O O O O O O O O O O O Hf Hf O Hf Hf O O O Hf O O Hf O O O O O Hf O O O O O O Hf O O Hf O O O O Hf Sr O B Sr Sr O B O O Sr O O O O O B B O", "tags": "000000101001100110010111001110000001011111110011010100101011101010111111111211222211112211212122112222211112221211221211111121212122122122112222111111111111111111", "positions_angstrom": [[5.554, 1.892, 6.3], [6.562, 4.452, 5.792], [10.26, 9.547, 7.738], [0.335, 1.472, 8.856], [4.855, 10.169, 7.665], [3.696, 0.195, 5.324], [3.476, 5.309, 10.041], [0.95, 10.071, 5.411], [1.7, 11.068, 15.216], [6.982, 8.707, 7.766], [5.445, 3.518, 6.594], [2.022, 8.829, 12.052], [4.628, 1.091, 11.533], [2.313, 3.588, 6.228], [0.058, 5.784, 8.003], [4.56, 6.504, 9.816], [9.268, 4.272, 12.591], [0.138, 5.9, 6.389], [1.889, 1.726, 8.46], [5.043, 9.846, 14.319], [4.656, 7.613, 8.57], [1.614, 7.302, 9.888], [2.514, 7.536, 11.243], [7.918, 4.139, 10.129], [2.177, 0.62, 5.784], [10.296, 10.442, 9.066], [2.452, 6.182, 12.198], [5.213, 9.396, 12.739], [7.756, 6.212, 11.857], [8.821, 9.131, 5.707], [3.919, 3.954, 6.136], [5.776, 3.847, 8.184], [0.394, 7.495, 6.039], [2.238, 0.575, 7.392], [6.264, 9.827, 5.524], [5.66, 10.31, 11.464], [7.304, 8.705, 6.152], [3.159, 1.746, 11.21], [0.486, 6.172, 9.499], [10.215, 6.732, 12.465], [8.769, 10.468, 9.672], [6.008, 5.804, 9.848], [4.114, 7.603, 10.963], [10.581, 5.199, 13.04], [7.601, 5.665, 6.234], [6.919, 4.729, 8.988], [8.59, 10.286, 11.276], [7.89, 3.836, 15.548], [7.612, 5.646, 7.857], [1.249, 4.173, 12.53], [9.173, 5.46, 5.788], [9.875, 10.994, 11.996], [2.057, 3.175, 7.775], [10.387, 9.056, 6.195], [0.732, 9.849, 10.266], [5.102, 0.3, 6.18], [2.346, 4.732, 11.254], [5.566, 8.991, 8.53], [1.012, 4.827, 10.231], [0.942, 10.144, 11.894], [7.831, 4.553, 11.766], [7.103, 7.134, 5.697], [4.783, 8.677, 15.395], [1.957, 2.213, 5.362], [8.986, 7.146, 11.439], [1.336, 4.87, 5.878], [5.758, 9.572, 10.04], [8.64, 8.701, 11.718], [1.945, 1.0, 12.043], [9.554, 6.817, 9.991], [2.916, 1.528, 9.656], [6.639, 3.843, 12.453], [4.779, 3.641, 17.583], [8.171, 9.313, 15.618], [8.459, 7.639, 19.346], [1.413, 7.924, 21.477], [3.918, 11.044, 14.359], [4.927, 5.121, 18.942], [8.413, 6.558, 22.953], [10.163, 5.259, 22.582], [4.916, 2.675, 21.48], [4.916, 6.556, 22.949], [10.159, 6.255, 18.867], [10.22, 2.383, 17.3], [1.398, 3.672, 17.769], [8.481, 8.941, 17.723], [6.661, 10.508, 22.579], [6.666, 5.262, 22.58], [1.438, 5.106, 19.196], [6.642, 1.105, 18.863], [6.662, 9.035, 21.187], [10.249, 4.868, 17.357], [1.412, 2.673, 21.481], [1.399, 7.649, 19.274], [1.412, 9.364, 23.002], [8.411, 1.306, 22.956], [4.827, 8.855, 17.567], [10.171, 1.031, 18.853], [10.161, 10.51, 22.58], [3.164, 3.785, 21.195], [10.164, 3.785, 21.194], [8.41, 9.365, 22.999], [4.917, 4.115, 23.006], [3.159, 7.539, 17.33], [1.424, 10.407, 19.149], [4.845, 7.638, 19.301], [5.409, 4.13, 15.588], [4.91, 1.306, 22.952], [10.163, 9.035, 21.19], [3.163, 9.036, 21.19], [6.631, 10.326, 17.053], [8.413, 7.923, 21.474], [3.156, 6.25, 18.871], [1.464, 8.69, 15.51], [4.912, 7.924, 21.475], [3.164, 5.259, 22.582], [1.381, 2.413, 19.341], [1.414, 6.554, 22.95], [6.434, 10.731, 14.702], [6.682, 6.323, 18.859], [10.081, 7.596, 17.308], [3.153, 2.388, 17.436], [1.429, 8.968, 17.669], [0.598, 9.754, 13.545], [8.414, 4.116, 23.006], [6.678, 7.807, 17.512], [10.16, 6.506, 20.994], [2.719, 2.586, 14.549], [8.413, 2.673, 21.482], [4.872, 2.394, 19.348], [1.413, 4.113, 23.009], [3.156, 1.257, 20.995], [8.343, 10.412, 19.071], [3.163, 6.508, 20.995], [10.159, 1.257, 20.996], [3.204, 0.97, 18.894], [4.913, 9.364, 23.003], [6.66, 1.258, 20.995], [8.532, 3.698, 17.584], [3.16, 10.068, 17.392], [1.41, 1.305, 22.954], [6.665, 6.508, 20.992], [6.666, 3.786, 21.192], [3.162, 10.511, 22.58], [2.884, 6.413, 15.078], [0.399, 5.521, 14.573], [2.803, 1.286, 14.756], [5.199, 2.657, 13.672], [0.281, 2.19, 13.693], [6.59, 2.563, 17.504], [1.322, 9.8, 14.73], [3.262, 3.317, 11.549], [6.831, 5.14, 17.131], [9.798, 7.739, 14.743], [5.014, 10.351, 19.008], [8.396, 5.131, 19.071], [10.207, 10.102, 17.378], [3.011, 4.898, 17.178], [7.163, 0.387, 11.76], [6.723, 4.395, 15.928], [7.111, 10.138, 15.749], [8.462, 2.413, 19.282]]}, "run_times": ["melt and quench of 2 cells with the learned potential PET-MAD, 64 runs (162 atoms): 2,868 to 6,389 s each on 4 vCPUs (AMD EPYC).", "r²SCAN relaxation, 128 runs (162 atoms): 114 to 1,656 s each on 16 vCPUs (AMD EPYC, Intel Xeon).", "HSE06 single point, 4 runs (162 atoms): 556 to 766 s each on 16 vCPUs (AMD EPYC, Intel Xeon)."]}